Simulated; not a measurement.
{"formula": "Sr2IrInN", "space_group": "P4/mmm", "property": "relaxed structure and formation energy", "method": {"name": "r²SCAN", "program": "dft", "known_error": "On compounds other than oxides and halides in our tests, it missed measured formation enthalpies by 0.06 eV per atom and volumes by 1.6% on average. Its competing phases and elements may have used any of our builds. Put on one zero, their energies agreed within 0.13 meV per atom in nine of ten, but about one magnetic run in fifty ended in another state."}, "notes": ["A learned potential took the relaxation's first steps, and DFT finished it. No distortion of lower symmetry was looked for, except any that an order of spins or orbitals brings, so the crystal may be unstable against one.", "The values with spin–orbit coupling rest on a further run, with no atom moved. All the others leave it out.", "The hull is built from a list of measured and predicted phases of these elements, in the same method. Most of those were relaxed by a learned potential and then loosely by DFT, which in a few left the potential's cell as it was.", "In our tests the cohesive energies of 22 transition metals missed by 0.4 eV per atom on average, and a compound carries its elements' errors in proportion.", "The states at the Fermi level are averaged over about 0.1 eV.", "The formation energy is relative to fcc Sr (ferromagnetic in r²SCAN, unlike the real metal; the moments lower that metal by about 8 meV per Sr atom), fcc Ir, tetragonal In and N₂ molecules.", "Our list of phases has no other structure of this formula, so none was compared."], "values": {"formation_energy_eV_per_atom": -0.577, "energy_above_hull_meV_per_atom": 84, "cohesive_energy_eV_per_atom": 4.16, "band_gap_eV": 0.0, "states_at_fermi_level_per_eV_per_atom": 0.59, "unenhanced_sommerfeld_coefficient_mJ_per_K2_per_mol_of_atoms": 1.4, "density_g_per_cm3": 7.02, "volume_Å3_per_atom": 23.48, "magnetic_order": "none", "formation_energy_with_spin_orbit_eV_per_atom": -0.575, "band_gap_with_spin_orbit_eV": 0.0, "states_at_fermi_level_with_spin_orbit_per_eV_per_atom": 0.62, "dimensions_of_bonding": 3, "is_polar": false, "nearest_neighbours_Å": {"Ir–N": 1.89, "Sr–N": 2.79, "Sr–In": 3.37}, "neighbours": {"Sr": "2 N at 2.79 Å (180° apart), 4 Ir at 3.37 Å and 4 In at 3.37 Å", "Ir": "2 N at 1.89 Å (180° apart) and 8 Sr at 3.37 Å", "In": "8 Sr at 3.37 Å", "N": "2 Ir at 1.89 Å (180° apart) and 4 Sr at 2.79 Å [NIr₂Sr₄ octahedron]"}, "shortest_distances_of_other_pairs_Å": {"Sr–Sr": 3.77, "Ir–Ir": 3.77, "In–In": 3.77, "Ir–In": 3.95}, "lowest_mixture_of_other_formulas": [{"formula": "SrIrN", "space_group": "P4_2/mmc", "share_of_atoms": 0.48, "formation_energy_eV_per_atom": -0.721, "structure_is_from": "OQMD"}, {"formula": "Sr4In2N", "space_group": "I4_1/amd", "share_of_atoms": 0.28, "formation_energy_eV_per_atom": -0.646, "structure_is_from": "the Materials Project"}, {"formula": "SrIn2", "space_group": "P6_3/mmc", "share_of_atoms": 0.18, "formation_energy_eV_per_atom": -0.621, "structure_is_from": "the Materials Project"}, {"formula": "SrIr2", "space_group": "P4_132", "share_of_atoms": 0.06, "formation_energy_eV_per_atom": -0.379, "structure_is_from": "our own calculations"}], "energy_above_that_mixture_meV_per_atom": 84}, "structure": {"cell": {"a": 5.58, "c": 3.771}, "sites": [["Sr", "2e", 0, 0.5, 0.5], ["Ir", "1a", 0, 0, 0], ["In", "1c", 0.5, 0.5, 0], ["N", "1b", 0, 0, 0.5]], "relaxed_in": "r²SCAN", "before_relaxation": {"source": "a calculated one from the Alexandria database", "space_group": "P4/mmm", "cell": {"a": 5.588, "c": 3.821}, "sites": [["Sr", "2e", 0, 0.5, 0.5], ["Ir", "1a", 0, 0, 0], ["In", "1c", 0.5, 0.5, 0], ["N", "1b", 0, 0, 0.5]]}}, "notes_on_the_results": {"notes": ["Weak moments appear on a coarse mesh of k-points, but not on the finest."]}, "run_times": {"relaxation_and_ground_state": ["The learned potential PET-MAD, first guess at the structure, which DFT may not use (5 atoms): 11 s on 4 vCPUs (AMD EPYC).", "r²SCAN single point, 15 runs: from 8 s (5 atoms, 72 k-points, spin-polarised) to 38 s (10 atoms, 160 k-points, spin-polarised, light settings) on 4 vCPUs (AMD EPYC), summing to 4.0 min.", "r²SCAN relaxation (5 atoms, 300 k-points, spin-polarised, 5 steps): 22 s on 4 vCPUs (AMD EPYC).", "r²SCAN single point with band energies (5 atoms, 350 k-points, bands at 194 k-points): 11 s on 4 vCPUs (AMD EPYC).", "r²SCAN single point with density of states (5 atoms, 250 k-points, 2,000-point k-mesh for the density of states): 15 s on 4 vCPUs (AMD EPYC).", "r²SCAN+SOC single point with density of states (5 atoms, 250 k-points, 2,000-point k-mesh for the density of states): 16 s on 16 vCPUs (AMD EPYC).", "Together these used 24 vCPU-minutes."]}}